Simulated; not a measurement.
{"formula": "CaAgIrF6", "space_group": "P-31c", "property": "spin–orbit splittings at the band edges", "method": {"name": "r²SCAN with spin–orbit coupling", "program": "dft", "known_error": "In our tests on 11 semiconductors with no atom heavier than tellurium, r²SCAN's split-off energies were typically 5% under the measured ones (in Carrier and Wei, arXiv:cond-mat/0403409), while its gaps are usually too narrow, and its spin splittings have had only one test against measurement (Sakano et al., arXiv:1205.3005)."}, "notes": ["The bands, and so the gap, were made self-consistent with spin–orbit coupling, with no atom moved.", "The crystal has an inversion, which with time reversal keeps every level twofold, so no band's spins are split.", "The remaining notes are on the crystal's structure and ground state.", "r²SCAN puts Cu's and Ag's filled d levels too high, so such a compound's gap is typically 1 to 2 eV too narrow, and can close.", "With spin–orbit coupling a gap in r²SCAN is usually too narrow, so it needn't be nearer the real one than the gap without."], "caution": "Some of these results are doubtful; see the notes after them.", "values": {"r²SCAN_gap_without_the_coupling_eV": 2.41, "r²SCAN_gap_with_the_coupling_eV": 2.05, "valence_top_at": "Γ", "conduction_bottom_at": "Γ", "valence_spin_splitting_meV": 0, "valence_spin_splitting_coefficient_α_eV_Å": 0, "conduction_spin_splitting_meV": 0, "conduction_spin_splitting_coefficient_α_eV_Å": 0}, "structure": {"cell": {"a": 5.784, "c": 9.377}, "sites": [["Ag", "2b", 0, 0, 0], ["Ca", "2c", "1/3", "2/3", 0.25], ["Ir", "2d", "2/3", "1/3", 0.25], ["F", "12i", 0.0327, 0.3747, 0.636]], "relaxed_in": "r²SCAN", "starting_structure": "a calculated one from the Alexandria database"}, "ground_state": {"method": "r²SCAN", "program": "dft", "energy_above_hull_meV_per_atom": 74, "magnetic_order": "none"}, "notes_on_the_results": {"notes": ["Without the coupling, the valence edge at Γ has three levels within 184 meV. With it, the second pair of levels there lies 117 meV lower than the first, and the third 542 meV lower. The closest fit to one threefold level has a split-off energy of 457 meV. That doesn't count as a value, since without the coupling another level lies only 31 meV beyond them, and may be among those pairs.", "Without the coupling, the conduction edge isn't a threefold level that lies clear of the other bands, so it gets no split-off energy."]}, "run_times": {"this_property": ["r²SCAN+SOC single point with band energies (18 atoms, 48 k-points, with a search for the band edges over many further k-points): 13 s on 16 vCPUs (AMD EPYC)."]}}